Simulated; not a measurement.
{"formula": "Ba4PSe2Br", "space_group": "P2/m", "property": "spin–orbit splittings at the band edges", "method": {"name": "r²SCAN with spin–orbit coupling", "program": "dft", "known_error": "In our tests on 11 semiconductors with no atom heavier than tellurium, r²SCAN's split-off energies were typically 5% under the measured ones (in Carrier and Wei, arXiv:cond-mat/0403409), while its gaps are usually too narrow, and its spin splittings have had only one test against measurement (Sakano et al., arXiv:1205.3005)."}, "notes": ["The bands, and so the gap, were made self-consistent with spin–orbit coupling, with no atom moved.", "The crystal has an inversion, which with time reversal keeps every level twofold, so no band's spins are split."], "caution": "The crystal's structure or ground state is in some doubt; see the notes after the results.", "values": {"r²SCAN_gap_without_the_coupling_eV": 0.78, "r²SCAN_gap_with_the_coupling_eV": 0.76, "valence_top_at": "Γ", "conduction_bottom_at": "Γ", "valence_spin_splitting_meV": 0, "valence_spin_splitting_coefficient_α_eV_Å": 0, "conduction_spin_splitting_meV": 0, "conduction_spin_splitting_coefficient_α_eV_Å": 0}, "structure": {"cell": {"a": 8.063, "b": 4.685, "c": 8.098, "beta": 108.9}, "sites": [["Ba", "2m", 0.2561, 0, 0.7699], ["Ba", "2n", 0.2448, 0.5, 0.2362], ["P", "1a", 0, 0, 0], ["Se", "1e", 0.5, 0.5, 0], ["Se", "1g", 0.5, 0, 0.5], ["Br", "1f", 0, 0.5, 0.5]], "relaxed_in": "r²SCAN+rVV10", "starting_structure": "a calculated one from the Alexandria database"}, "ground_state": {"method": "r²SCAN+rVV10", "program": "dft", "energy_above_hull_meV_per_atom": 35, "magnetic_order": "none"}, "notes_on_the_results": {"notes": ["Without the coupling, neither edge is a threefold level that lies clear of the other bands, so no split-off energy is given.", "The remaining notes are on the crystal's structure and ground state.", "At its size, the gap in r²SCAN+rVV10 is typically 20 to 40% too narrow, by our tests, and can be under half the real one."]}, "run_times": {"this_property": ["r²SCAN single point, 2 runs (8 atoms): 11 s (32 k-points) and 26 s (128 k-points) on 4 vCPUs (Intel Xeon).", "r²SCAN single point with band energies (8 atoms, 80 k-points, bands at 137 k-points): 13 s on 16 vCPUs (Intel Xeon).", "r²SCAN single point with band energies (8 atoms, 80 k-points, bands at 5 k-points): 17 s on 4 vCPUs (Intel Xeon).", "r²SCAN+SOC single point with band energies (8 atoms, 54 k-points, with a search for the band edges over many further k-points): 17 s on 16 vCPUs (Intel Xeon).", "Together these used 12 vCPU-minutes."]}}